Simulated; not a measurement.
{"formula": "Rb3NaIr2O8", "space_group": "C2/m", "property": "orbital make-up of the electronic states", "method": {"name": "r²SCAN, with Löwdin's projections of the states", "program": "our DFT code", "known_error": "In our tests on 61 crystals, our DFT code and VASP agreed within 0.05 eV on a centre and 1 point on a share nine times in ten, but another choice of orbitals often changes a share by 10 to 60% of itself, and typically moves a centre by 0.1 eV, or by 0.3 for an early metal's d and 0.7 for a metal's p."}, "notes": ["Our DFT code projects the states on free atoms' orbitals, made orthogonal by Löwdin's method, and our own script averages over energy, so counts and shares are approximate.", "A shell's centre is the mean energy of the middle 80% of its filled states, over all its element's atoms, and its marks are the means around their 10% and 90% points. Its count includes its share of the bonds, so a formally empty shell has one too.", "What a shell has below the lowest energy that is counted, as in the 2s bands of N, O and F, is left out, so its count can be short.", "Energies are from the valence-band top, and states are counted down to −12 eV, or −17 for Rb 4p. A shell may have gaps between its marks, so its centre is a mean and needn't be a level. Weight in a distant band can pull a mark far out, and the centre too.", "The shares of the highest filled and the lowest empty state are means over any states that are degenerate with them. Those within 0.3 eV can differ, since a flatter band nearby can outweigh that state.", "The rest of the states lies in shells that aren't named, such as most elements' outer s, or in no orbital, as between the atoms. Most metals' empty p shells aren't projected on, so their neighbours' counts and shares take in part of that weight.", "These states are calculated without spin–orbit coupling, which would split Ir 5d and Rb 4p.", "The remaining notes are on the crystal's structure and ground state.", "The magnetic orders were compared without spin–orbit coupling, which is strong on Ir, and can change which is lowest.", "r²SCAN can choose the wrong magnetic order, or give one to a crystal that really has none."], "caution": "The crystal's structure or ground state is in some doubt; see the notes after the results.", "values": {"filled_shells": {"Rb 4p": {"electrons_per_atom": 6.0, "centre_eV": -10.48, "lower_mark_eV": -10.7, "upper_mark_eV": -10.2}, "Ir 5d": {"electrons_per_atom": 6.1, "centre_eV": -5.81, "lower_mark_eV": -7.2, "upper_mark_eV": -0.2}, "O 2p": {"electrons_per_atom": 4.9, "centre_eV": -3.94, "lower_mark_eV": -6.8, "upper_mark_eV": -1.4}}, "shares_within_0.3_eV_of_the_valence_band_top_percent": {"O 2p": 58, "Ir 5d": 37, "the rest": 5}, "shares_within_0.3_eV_of_the_conduction_band_bottom_percent": {"O 2p": 53, "Ir 5d": 43, "the rest": 5}, "shares_of_the_highest_filled_state_percent": {"O 2p": 58, "Ir 5d": 36, "the rest": 5}, "shares_of_the_lowest_empty_state_percent": {"O 2p": 50, "Ir 5d": 43, "the rest": 7}}, "structure": {"cell": {"a": 10.408, "b": 6.114, "c": 8.018, "beta": 93.62}, "sites": [["Rb", "2a", 0, 0, 0], ["Rb", "4i", 0.3395, 0, 0.6554], ["Na", "2c", 0, 0, 0.5], ["Ir", "4i", 0.3328, 0, 0.2164], ["O", "4i", 0.187, 0, 0.333], ["O", "4i", 0.3506, 0, 0.9995], ["O", "8j", 0.1057, 0.2417, 0.7025]], "relaxed_in": "r²SCAN", "starting_structure": "a calculated one, made by putting other elements into a structure from the Materials Project or the Crystallography Open Database and relaxing it with the learned potential PET-OMat"}, "ground_state": {"method": "r²SCAN", "program": "our DFT code", "energy_above_hull_meV_per_atom": 115, "magnetic_order": "antiferromagnetic"}, "notes_on_the_results": {"notes": ["The highest energy at which Rb 4p holds most of the states is −10.21 eV, and the next band begins 2.80 eV above that.", "The remaining notes are on the crystal's structure and ground state.", "The crystal's relaxation began in space group P-3m1 with 14 atoms in the primitive cell, and didn't keep that symmetry.", "Without a U, the gap in r²SCAN of a compound with moments on an open d shell can be several times too narrow."]}, "run_times": {"this_property": ["Our DFT code, r²SCAN single point with density of states (28 atoms, 60 k-points, 378-point k-mesh for the density of states, spin-polarised): 6.3 min on 16 vCPUs (Intel Xeon)."]}}